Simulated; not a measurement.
{"formula": "LiCdTeI", "space_group": "R3m", "property": "band gap", "method": {"name": "HSE06, without phonons or spin–orbit coupling, but for the values that name the coupling", "program": "dft", "known_error": "In our tests on 150 semiconductors to which it gave 1 to 4 eV, HSE06 missed the measured gap by 0.3 eV on average, and was up to about 1 eV too narrow in ionic ones."}, "notes": ["The change that spin–orbit coupling makes to the gap is from HSE06 made self-consistent with it.", "In our tests on 16 gaps under 4 eV, HSE06 with the coupling was 0.2 eV narrower than measured on average, and it can be 1 eV narrower in an ionic crystal."], "structure": {"cell": {"a": 4.589, "c": 22.259}, "sites": [["Li", "3a", 0, 0, 0], ["Cd", "3a", 0, 0, 0.4948], ["Te", "3a", 0, 0, 0.1233], ["I", "3a", 0, 0, 0.6276]], "relaxed_in": "r²SCAN+rVV10", "starting_structure": "a calculated one from the Alexandria database"}, "values": {"band_gap_eV": 2.31, "gap_type": "direct", "valence_top_at": "Γ", "conduction_bottom_at": "Γ", "least_direct_gap_eV": 2.31, "band_gap_with_spin_orbit_eV": 2.03, "least_direct_gap_with_spin_orbit_eV": 2.03}, "ground_state": {"method": "r²SCAN+rVV10", "program": "dft", "energy_above_hull_meV_per_atom": 52, "band_gap_eV": 1.9, "band_gap_with_spin_orbit_eV": 1.65, "magnetic_order": "none"}, "run_times": {"this_property": ["HSE06 single point with band energies (4 atoms, 64 k-points, bands at 1 k-point): 11 s on 16 vCPUs (Intel Xeon).", "HSE06 single point (4 atoms, 32 k-points): 10 s on 16 vCPUs (Intel Xeon).", "HSE06+SOC single point (4 atoms, 32 k-points): 39 s on 16 vCPUs (Intel Xeon).", "Together these used 16 vCPU-minutes."]}}